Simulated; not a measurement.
{"formula": "BaVO2(PO4)", "space_group": "P2_1/c", "property": "surface energy and band edges", "of": {"face": "(0 1 0)", "termination": "O, with Ba at 0.34 Å beneath it as cut"}, "method": {"name": "r²SCAN on a slab, with HSE06 for the band edges that are marked so", "program": "dft", "known_error": "In our tests on ten faces, ionisation energies were on average 0.4 eV off in HSE06 and 0.8 in r²SCAN, and up to 1.1 and 1.7 too low (MgO), and seven faces' affinities 0.3 and 0.4 eV off on average, and up to 0.9 and 1.2; the surface energy is untested."}, "notes": ["The band edges are the crystal's own, and leave out the face's states in the gap.", "The cut breaks 16.1 Ba–O (2.67 to 3.12 Å) and 4.0 V–O (2.17 Å) bonds per nm², for the two new faces together.", "The slab is bare and stoichiometric. A learned potential (PET-OMat) chose its cut and starting positions, from which r²SCAN relaxed it, with its middle held. A reconstruction may have been missed.", "The remaining notes are on the crystal's structure and ground state.", "In our tests on thirteen oxides of pentavalent V, the gap in r²SCAN was from 13% narrower than the measured one to 30% wider, and more often wider."], "structure": {"cell": {"a": 5.704, "b": 10.027, "c": 8.69, "beta": 91.11}, "sites": [["Ba", "4e", 0.1497, 0.1903, 0.0865], ["V", "4e", 0.3442, 0.5875, 0.0849], ["P", "4e", 0.3474, 0.6163, 0.7201], ["O", "4e", 0.0975, 0.6296, 0.1601], ["O", "4e", 0.1289, 0.5859, 0.6255], ["O", "4e", 0.2845, 0.6689, 0.884], ["O", "4e", 0.311, 0.0675, 0.516], ["O", "4e", 0.4862, 0.0181, 0.2339], ["O", "4e", 0.4936, 0.2238, 0.8515]], "relaxed_in": "r²SCAN", "starting_structure": "a measured one from the Crystallography Open Database", "slab": {"atoms": 108, "thickness_A": 30.1, "surface_cell": {"a": 5.7, "b": 8.69, "gamma": 91.1}}}, "values": {"surface_energy_J_per_m2": 0.57, "ionisation_energy_eV": 6.77, "electron_affinity_eV": 3.96, "ionisation_energy_hse06_eV": 7.61, "electron_affinity_hse06_eV": 3.52, "gap_at_face_eV": 2.3, "filled_surface_states_above_valence_top_eV": 0.5, "tensile_surface_stress_averaged_over_directions_N_per_m": 0.7, "outer_atoms_move_out_from_slab_middle_A": {"O": -0.29}}, "ground_state": {"method": "r²SCAN", "program": "dft", "energy_above_hull_meV_per_atom": 0, "magnetic_order": "none"}, "run_times": {"this_property": ["The learned potential PET-OMat, first guess at the structure, which DFT may not use (36 atoms): 9 s on 4 vCPUs (Intel Xeon).", "The learned potential PET-OMat, screening and relaxations of candidate slabs, 4 runs: from 89 s (at most 128 atoms, 1 face) to 10 min (at most 128 atoms, 13 faces) on 16 vCPUs (Intel Xeon), summing to 20 min.", "r²SCAN relaxation in a fixed cell, 6 runs (cell with vacuum): from 27 s (72 atoms, 6 k-points, 7 steps) to 3.4 min (180 atoms, 4 k-points, 12 steps) on 16 vCPUs (AMD EPYC), summing to 7.5 min.", "r²SCAN single point, 10 runs: from 7 s (36 atoms, 36 k-points) to 59 s (180 atoms, 4 k-points, cell with vacuum) on 16 vCPUs, summing to 5.2 min.", "r²SCAN single point, 2 runs (36 atoms): 55 s (24 k-points) and 62 s (28 k-points) on 4 vCPUs (Intel Xeon).", "r²SCAN single point with band energies, 3 runs (cell with vacuum): from 2.1 min (108 atoms, 12 k-points, bands at 29 k-points) to 3.3 min (180 atoms, 4 k-points, bands at 12 k-points) on 16 vCPUs (AMD EPYC), summing to 8.6 min.", "r²SCAN single point with band energies, 2 runs (36 atoms, bands at 1 k-point): 46 s (16 k-points) and 53 s (24 k-points) on 4 vCPUs (Intel Xeon).", "HSE06 single point with band energies (36 atoms, 24 k-points, bands at 1 k-point): 37 s on 32 vCPUs (AMD EPYC).", "HSE06 single point, 3 runs (cell with vacuum): from 89 s (72 atoms, 6 k-points) to 3.3 min (108 atoms, 2 k-points) on 16 vCPUs, summing to 6.6 min.", "Together these used 13 vCPU-hours.", "These runs were for 3 cuts of its faces together."]}}